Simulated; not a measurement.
{"formula": "PuAgSn", "space_group": "P6_3/mmc", "property": "plasma frequency and Fermi velocity", "method": {"name": "r²SCAN", "program": "The DFT code and BoltzTraP2 26.3.1", "known_error": "In our tests on 28 metals, its plasma frequencies missed the measured ones by 13% in the median and were mostly too high, most of all in the magnets Fe and FeSn, at 1.7 and 2.6 times the measured."}, "notes": ["BoltzTraP2 interpolated the bands from 320 irreducible k-points. The sums over the Fermi surface are at 300 K, without spin–orbit coupling. The plasma frequency is Drude's, unscreened. All electrons are taken to have one mean free path λ, which isn't calculated. Correlations that make electrons heavier are left out.", "In reality an actinide's 5f bands are much changed by spin–orbit coupling and by correlation, which are left out, so these figures are only a rough guide wherever those bands reach the Fermi level.", "These are the figures of the magnetic order that is given, and can change much with that order.", "The remaining notes are on the crystal's structure and ground state.", "A partly filled 5f shell has several states in r²SCAN, and a calculation can end in one that is up to 0.1 eV per atom above the lowest, with another gap and another ranking of the magnetic orders. In our tests, r²SCAN's volumes for metals with moments on plutonium ran from 6% too small to 10% too large.", "The ground state's moments on plutonium are the spins alone, without the orbital moments that spin–orbit coupling brings. The real moments on plutonium, and their order, may be quite different, and in many such metals they vanish.", "DFT can miss strong correlation in the 5f bands of plutonium, so the real states at the Fermi level may be quite different.", "r²SCAN can give a metal moments that are too large, or that the real one lacks, and can choose the wrong order."], "caution": "The crystal's structure or ground state is in some doubt; see the notes after the results.", "values": {"plasma_frequency_eV": 3.58, "rms_fermi_velocity_1e5_m_per_s": 3.15, "resistivity_times_mean_free_path_1e-16_ohm_m2": 18.2, "lowest_plasma_frequency_eV": 2.25, "highest_plasma_frequency_eV": 5.32, "resistivity_times_mean_free_path_along_best_axis_1e-16_ohm_m2": 9.41, "resistivity_times_mean_free_path_along_worst_axis_1e-16_ohm_m2": 34.1, "spin_polarisation_of_current_percent": -60}, "structure": {"cell": {"a": 4.975, "c": 6.61}, "sites": [["Pu", "2a", 0, 0, 0], ["Ag", "2c", "1/3", "2/3", 0.25], ["Sn", "2d", "1/3", "2/3", 0.75]], "relaxed_in": "r²SCAN", "starting_structure": "a calculated one from the Open Quantum Materials Database"}, "ground_state": {"method": "r²SCAN", "program": "dft", "energy_above_hull_meV_per_atom": 16, "magnetic_order": "ferromagnetic", "kind_of_order_is_decided_in_this_method": false}, "notes_on_the_results": {"notes": ["The plasma frequency is 2.25 eV in the ab plane and 5.32 along c, with a root mean square of 3.58.", "The resistivity times λ is 34.1 × 10⁻¹⁶ Ω m² in the ab plane and 9.41 along c, with a harmonic mean of 18.2.", "The mean plasma frequency is 1.60 eV for the majority spin and 3.20 eV for the minority spin, which add in squares. In these sums the two spins have 0.99 and 0.18 states per eV and atom, with root-mean-square velocities of 1.53 and 7.21 × 10⁵ m/s. With one relaxation time, the current's spin polarisation is 60%, in favour of the minority spin.", "The remaining notes are on the crystal's structure and ground state.", "The crystal lies 16 meV per atom above another structure of this formula, one built by analogy with a form of CeAgSn, in space group P6_3/mmc too, with much the same sites but 6% larger in volume.", "The magnetic order is undecided, since the lowest states are too close to rank with confidence.", "Spin–orbit coupling takes the ground state's density of states at the Fermi level from 1.20 to 0.96 per eV per atom. So large a change may come from a sharp peak, and is then unreliable."]}, "run_times": {"this_property": ["r²SCAN single point with band energies, 5 runs (6 atoms, 1,152 k-points, spin-polarised): from 41 s (bands at 56 k-points) to 69 s (bands at 320 k-points) on 16 vCPUs (Intel Xeon), summing to 4.3 min.", "BoltzTraP2, band interpolation and Boltzmann transport, 3 runs (6 atoms, 11 bands): from 12 s (56 irreducible k-points) to 14 s (320 irreducible k-points) on 4 vCPUs (AMD EPYC), summing to 38 s.", "Together these used 71 vCPU-minutes."]}}